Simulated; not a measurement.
{"formula": "Na2Y2SnS6", "space_group": "C2/m", "property": "relaxed structure and formation energy", "method": {"name": "r²SCAN", "program": "dft", "known_error": "On compounds other than oxides and halides in our tests, it missed measured formation enthalpies by 0.06 eV per atom and volumes by 1.6% on average. Its competing phases and elements may have used any of our builds. Put on one zero, their energies agreed within 0.13 meV per atom in nine of ten, but about one magnetic run in fifty ended in another state."}, "notes": ["A learned potential took the relaxation's first steps, and DFT finished it. No distortion of lower symmetry was looked for, except any that an order of spins or orbitals brings, so the crystal may be unstable against one.", "The values with spin–orbit coupling rest on a further run, with no atom moved. All the others leave it out.", "The hull is built from a list of measured and predicted phases of these elements, in the same method. Most of those were relaxed by a learned potential and then loosely by DFT, which in a few left the potential's cell as it was.", "In our tests the cohesive energies of 22 transition metals missed by 0.4 eV per atom on average, and a compound carries its elements' errors in proportion.", "A label such as S1 counts that element's sites, in the structure's order.", "Our list of phases has no other structure of this formula, so none was compared.", "The gap in r²SCAN is typically 20 to 30% too narrow, by our tests."], "structure": {"cell": {"a": 6.766, "b": 11.671, "c": 7.067, "beta": 107.92}, "sites": [["Na", "4g", 0, 0.167, 0], ["Y", "4h", 0, 0.3329, 0.5], ["Sn", "2c", 0, 0, 0.5], ["S", "4i", 0.238, 0, 0.2824], ["S", "8j", 0.2301, 0.1603, 0.7211]], "relaxed_in": "r²SCAN", "before_relaxation": {"source": "a calculated one from the Alexandria database", "space_group": "C2/m", "cell": {"a": 6.792, "b": 11.719, "c": 7.156, "beta": 107.48}, "sites": [["Na", "4g", 0, 0.1659, 0], ["Y", "4h", 0, 0.3325, 0.5], ["Sn", "2c", 0, 0, 0.5], ["S", "4i", 0.2405, 0, 0.2838], ["S", "8j", 0.2296, 0.161, 0.7197]]}}, "values": {"formation_energy_eV_per_atom": -1.649, "energy_above_hull_meV_per_atom": 46, "cohesive_energy_eV_per_atom": 4.5, "band_gap_eV": 1.78, "gap_is_direct": false, "least_direct_gap_eV": 2.02, "density_g_per_cm3": 3.34, "volume_Å3_per_atom": 24.14, "magnetic_order": "none", "formation_energy_with_spin_orbit_eV_per_atom": -1.648, "band_gap_with_spin_orbit_eV": 1.77, "least_direct_gap_with_spin_orbit_eV": 2.02, "dimensions_of_bonding": 3, "is_polar": false, "nearest_neighbours_Å": {"Sn–S": 2.55, "Y–S": 2.73, "Na–S": 2.86}, "neighbours": {"Na": "6 S (2 at 2.86, 2 at 2.90 and 2 at 3.01 Å) [NaS₆ octahedron, angles 79 to 99°]", "Y": "6 S (2 at 2.73, 2 at 2.75 and 2 at 2.76 Å) [YS₆ octahedron, angles 83 to 95°]", "Sn": "6 S (2 at 2.55 and 4 at 2.62 Å) [SnS₆ octahedron]", "S1": "1 Sn at 2.55 Å, 2 Y at 2.76 Å and 2 Na at 2.90 Å", "S2": "1 Sn at 2.62 Å, 2 Y at 2.73 and 2.75 Å and 2 Na at 2.86 and 3.01 Å"}, "shortest_distances_of_other_pairs_Å": {"Y–Sn": 3.89, "Y–Y": 3.9, "Na–Na": 3.9}, "lowest_mixture_of_other_formulas": [{"formula": "NaYS2", "space_group": "R-3m", "share_of_atoms": 0.727, "formation_energy_eV_per_atom": -2.146, "structure_is_from": "the Materials Project"}, {"formula": "SnS2", "space_group": "P-3m1", "share_of_atoms": 0.273, "formation_energy_eV_per_atom": -0.492, "structure_is_from": "the Materials Project"}], "energy_above_that_mixture_meV_per_atom": 46}, "notes_on_the_results": {"notes": ["Through its 6 S, Na shares edges with 3 Na, 4 Y and 2 Sn, and corners with 4 Y and 2 Sn. Through its 6 S, Y shares edges with 4 Na, 3 Y and 3 Sn, and corners with 4 Na. Through its 6 S, Sn shares edges with 4 Na and 6 Y, and corners with 4 Na.", "The formation energy is relative to bcc Na, hcp Y (ferromagnetic in r²SCAN, unlike the real metal; the moments lower that metal by about 40 meV per Y atom), grey Sn and orthorhombic S₈.", "No moments survive from a start with parallel spins.", "The band gap is indirect, from Γ to a point near k = (0.34, 1, −0.35). The least direct gap lies at a point near k = (0.29, 1, −0.26). Here k is in the reciprocal axes of the conventional cell."]}, "run_times": {"relaxation_and_ground_state": ["The learned potential PET-MAD, first guess at the structure, which DFT may not use (11 atoms): 11 s on 4 vCPUs (AMD EPYC).", "r²SCAN single point, 3 runs (11 atoms): from 8 s (3×3×3 k-mesh) to 22 s (160 k-points) on 4 vCPUs (Intel Xeon), summing to 48 s.", "r²SCAN relaxation (11 atoms, 32 k-points, 5 steps): 17 s on 4 vCPUs (Intel Xeon).", "r²SCAN single point with band energies (11 atoms, 32 k-points, bands at 84 k-points): 13 s on 16 vCPUs (Intel Xeon).", "r²SCAN single point with band energies, 2 runs (11 atoms, 32 k-points): 14 s (bands at 22 k-points) and 15 s (bands at 34 k-points) on 4 vCPUs (Intel Xeon).", "r²SCAN+SOC single point with band energies (11 atoms, 3×3×3 k-mesh, bands at 14 k-points): 10 s on 16 vCPUs (Intel Xeon).", "Together these used 13 vCPU-minutes."]}}